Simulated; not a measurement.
{"formula": "HgTe", "space_group": "Fm-3m", "property": "shifts of the vibrations at Γ with pressure", "method": {"name": "harmonic modes at Γ, from force constants by displacements in r²SCAN+rVV10, in cells with 2% less and more volume, with the shape and atoms relaxed", "program": "The DFT code, with our own scripts for the modes and their slopes", "known_error": "In our only test on a metal, Sb, the slope was nearly twice the measured one, while in 14 insulators without moments, half of 62 measured slopes, all under 10 cm⁻¹ per GPa, were met within 0.4."}, "notes": ["A Grüneisen parameter is −d ln ν/d ln V, and a slope is that times the frequency over the bulk modulus, both at zero pressure and 0 K.", "In our tests, two codes' Grüneisen parameters differed by up to 0.15 for lines above 170 cm⁻¹, and mostly by up to 0.4 for those from 90 to 150, and none under 90 was compared. For a line near 90 cm⁻¹ that pressure softens fast, they were −5.9 and −4.4.", "In our tests on 20 non-magnetic metals in r²SCAN, 1.5 times the k-points along each axis changed the highest line's Grüneisen parameter by 3% or less in 18, and by 10 and 14% in the other two.", "The k-points can move a metal's low modes far: in our tests a denser mesh raised one by half in one metal, and made a large imaginary one real in another.", "Wavevectors q are in the reciprocal axes of the conventional cell.", "The values leave out spin–orbit coupling.", "The remaining notes are on the crystal's structure and ground state.", "A real form can lie above another if it is made at high pressure or temperature. DFT can also misrank two forms, as r²SCAN puts rutile above anatase, and hcp Co above bcc."], "caution": "Some of these results are doubtful; see the notes after them.", "structure": {"cell": {"a": 6.045}, "sites": [["Hg", "4a", 0, 0, 0], ["Te", "4b", 0.5, 0.5, 0.5]], "relaxed_in": "r²SCAN+rVV10", "starting_structure": "a calculated one from the Materials Project"}, "values": {"highest_mode_slope_cm-1_per_GPa": 5.4, "highest_mode_gruneisen_parameter": 3.6, "least_gruneisen_parameter_of_modes_from_50_cm-1": 3.6, "modes": [{"frequency_cm-1": 86, "symmetry": "T1u", "allowed_in": "infrared", "gruneisen_parameter": 3.6, "slope_cm-1_per_GPa": 5.4, "kinetic_energy_and_motion": "Te 61%, Hg 39%"}], "bulk_modulus_GPa": 58}, "measured": ["Measured on HgTe (F-43m): bulk modulus 47.59 GPa.", "Measured on HgTe (zincblende, F-43m): bulk modulus 44 GPa."], "ground_state": {"method": "r²SCAN+rVV10", "program": "dft", "energy_above_hull_meV_per_atom": 94, "magnetic_order": "none"}, "notes_on_the_results": {"notes": ["If it's really a metal, free electrons largely hide the infrared lines.", "Its harmonic spectrum, by frozen waves, has a mode of 19i cm⁻¹ at q = (1/2, 1/2, 0), so the crystal may distort at 0 K, and all of this is for the undistorted structure.", "The remaining notes are on the crystal's structure and ground state.", "The crystal's relaxation moved far from the starting structure.", "The crystal's relaxation began in space group Cmcm with 4 atoms in the primitive cell, and ended within 0.03 Å of the higher symmetry of space group Fm-3m.", "The crystal lies 94 meV per atom above another structure of this formula, a measured one (COD 1537778) in space group F-43m."]}, "run_times": {"this_property": ["r²SCAN+rVV10 relaxation in a fixed cell, 3 runs (2 atoms, 16×16×16 k-mesh, 1 step): 10 s each on 4 vCPUs (Intel Xeon), summing to 30 s.", "r²SCAN+rVV10 finite-difference Γ-point phonons with their ground state, 3 runs (2 atoms, 15×15×15 k-mesh): 13 to 20 s each on 16 vCPUs, summing to 52 s.", "Together these used 16 vCPU-minutes."]}}